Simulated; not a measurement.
{"formula": "ScRuB4", "space_group": "Pbam", "property": "plasma frequency and Fermi velocity", "method": {"name": "r²SCAN", "program": "The DFT code and BoltzTraP2 26.3.1", "known_error": "In our tests on 28 metals, its plasma frequencies missed the measured ones by 13% in the median and were mostly too high, most of all in the magnets Fe and FeSn, at 1.7 and 2.6 times the measured."}, "notes": ["BoltzTraP2 interpolated the bands from 420 irreducible k-points. The sums over the Fermi surface are at 300 K, without spin–orbit coupling. The plasma frequency is Drude's, unscreened. All electrons are taken to have one mean free path λ, which isn't calculated. Correlations that make electrons heavier are left out."], "structure": {"cell": {"a": 5.834, "b": 11.251, "c": 3.439}, "sites": [["Sc", "4g", 0.1297, 0.1497, 0], ["Ru", "4g", 0.1424, 0.4064, 0], ["B", "4h", 0.0214, 0.6946, 0.5], ["B", "4h", 0.1146, 0.5489, 0.5], ["B", "4h", 0.1333, 0.9711, 0.5], ["B", "4h", 0.2048, 0.8136, 0.5]], "relaxed_in": "r²SCAN", "starting_structure": "a calculated one from the Open Quantum Materials Database"}, "values": {"plasma_frequency_eV": 3.03, "rms_fermi_velocity_1e5_m_per_s": 4.65, "resistivity_times_mean_free_path_1e-16_ohm_m2": 26.5, "lowest_plasma_frequency_eV": 2.85, "highest_plasma_frequency_eV": 3.17, "resistivity_times_mean_free_path_along_best_axis_1e-16_ohm_m2": 24.1, "resistivity_times_mean_free_path_along_worst_axis_1e-16_ohm_m2": 30.1}, "ground_state": {"method": "r²SCAN", "program": "dft", "energy_above_hull_meV_per_atom": 25, "magnetic_order": "none"}, "notes_on_the_results": {"notes": ["The plasma frequency is 3.17 eV along b, 3.06 along a and 2.85 along c, with a root mean square of 3.03. On their own k-mesh, these sums have 0.15 states per eV and atom at the Fermi level.", "The resistivity times λ is 24.1 × 10⁻¹⁶ Ω m² along a, 26.2 along b and 30.1 along c, with a harmonic mean of 26.5."]}, "run_times": {"this_property": ["r²SCAN single point with band energies, 5 runs (24 atoms, 216 k-points): from 15 s to 55 s (both of those: bands at 320 k-points) on 16 vCPUs, summing to 2.5 min.", "BoltzTraP2, band interpolation and Boltzmann transport, 3 runs (24 atoms, 8 bands): from 3 s (420 irreducible k-points) to 4 s (176 irreducible k-points) on 4 vCPUs (AMD EPYC), summing to 11 s.", "Together these used 41 vCPU-minutes."]}}